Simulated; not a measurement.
{"material": "Tl(0001) on Ti-ended Ti₅Si₃(10−11) (Mn₅Si₃ structure)", "family": "metal films on silicides and a germanide", "design": {"metal": "Tl(0001)", "substrate": "Ti5Si3(10-11):Ti"}, "interface": "Tl(0001) on Ti-ended Ti₅Si₃(10−11) (Mn₅Si₃ structure)", "metal_structure": "hcp", "model": "A clean film on a clean face, at 0 K. It is strained to a common cell with at least six of its atoms to a layer, and never to a smaller one or a multiple of that, even where the two lattices match, so it usually meets the face at many different sites. The work of adhesion is the work to part them, or twice the metal's surface energy if that is less. The contact angle follows from it by the Young–Dupré equation.", "method": "r²SCAN+rVV10 with PAW at 450 eV, in the DFT code. The learned potential PET-MAD searched for the face's reconstruction and the film's placing, and DFT relaxed the lowest that it found, with the ceramic's lower half held and the film's outer layers rigid. There is no dipole correction. Each material's crystal and surface energy, and an insulator's band edges, were calculated once beforehand, and aren't among this design's timed runs.", "check_against_measurements": {"summary": "No measurement of wetting was found for these crystals, so the values are unchecked. On insulating oxides and halides, the same method's changes were 0.73 J/m² off, against 0.84 for predicting none.", "properties": {}}, "warnings": ["This face's ending names its highest atoms, or an ionic crystal's highest cation, which needn't make up its whole outer plane."], "caution": "Some of these results are doubtful; see the notes after them.", "work_of_adhesion_J_per_m2": 0.94, "work_to_part_J_per_m2": 1.79, "work_to_part_before_sides_relax_J_per_m2": 2.06, "work_to_part_by_PET_MAD_J_per_m2": 1.51, "given_back_as_sides_relax_J_per_m2": {"film": 0.18, "ceramic": 0.09}, "contact_angle_degrees": 0, "metal_surface_energy_J_per_m2": 0.47, "ceramic_surface_energy_mean_of_both_faces_J_per_m2": 2.6, "first_layer_above_highest_ceramic_atom_angstrom": 1.81, "first_layer_to_nearest_ceramic_atom": {"Tl–Ti": {"least_angstrom": 2.76, "mean_angstrom": 2.94, "film_atoms": 12, "film_atoms_near_the_least": 11, "near_means_within_angstrom": 0.35}, "Tl–Si": {"least_angstrom": 2.77, "mean_angstrom": 3.28, "film_atoms": 12, "film_atoms_near_the_least": 5, "near_means_within_angstrom": 0.35}}, "in_the_top_angstrom_of_a_cell_of_the_bare_face": "5 Ti and 2 Si", "area_angstrom2": 122.1, "film_principal_strains": [-0.0049, -0.0304], "angle_as_laid_between_film_shortest_in_plane_bond_and_face_shortest_repeat_degrees": 23.8, "k_mesh": [3, 2, 1], "crystals": ["Ti₅Si₃ is indexed in P63/mcm, with a = 7.432 Å, c = 5.100 Å, as DFT relaxed it. It started from the Crystallography Open Database's entry 1541130, which PET-MAD relaxed first."], "structure_relaxed_by_PET_MAD": {"cell_angstrom": [[5.95, 6.771, 0.0], [-12.077, 6.771, 0.0], [0.0, 0.0, 32.656]], "elements": ["Ti", "Ti", "Ti", "Ti", "Si", "Si", "Ti", "Ti", "Ti", "Ti", "Si", "Si", "Ti", "Ti", "Si", "Si", "Ti", "Ti", "Ti", "Ti", "Si", "Si", "Ti", "Ti", "Ti", "Ti", "Si", "Si", "Ti", "Ti", "Si", "Si", "Ti", "Ti", "Ti", "Ti", "Si", "Si", "Ti", "Ti", "Ti", "Ti", "Si", "Si", "Ti", "Ti", "Si", "Si", "Ti", "Ti", "Ti", "Ti", "Si", "Si", "Ti", "Ti", "Ti", "Ti", "Si", "Si", "Ti", "Ti", "Si", "Si", "Ti", "Ti", "Ti", "Ti", "Si", "Si", "Ti", "Ti", "Ti", "Ti", "Si", "Si", "Ti", "Ti", "Si", "Si", "Ti", "Ti", "Ti", "Ti", "Si", "Si", "Ti", "Ti", "Ti", "Ti", "Si", "Si", "Ti", "Ti", "Si", "Si", "Tl", "Tl", "Tl", "Tl", "Tl", "Tl", "Tl", "Tl", "Tl", "Tl", "Tl", "Tl", "Tl", "Tl", "Tl", "Tl", "Tl", "Tl", "Tl", "Tl", "Tl", "Tl", "Tl", "Tl", "Tl", "Tl", "Tl", "Tl", "Tl", "Tl", "Tl", "Tl", "Tl", "Tl", "Tl", "Tl", "Tl", "Tl", "Tl", "Tl", "Tl", "Tl", "Tl", "Tl", "Tl", "Tl", "Tl", "Tl"], "positions_angstrom": [[-6.663, 4.189, 16.696], [2.369, 4.159, 16.657], [-2.007, 4.184, 16.506], [-4.963, 10.863, 16.53], [-6.87, 6.674, 16.069], [2.082, 6.646, 16.169], [-4.266, 6.19, 16.296], [4.716, 6.198, 16.4], [-2.844, 8.945, 15.817], [0.167, 2.209, 15.762], [-10.809, 6.546, 15.824], [-1.782, 6.557, 15.73], [0.203, 8.319, 15.654], [-8.831, 8.334, 15.721], [-4.378, 3.712, 15.448], [-7.401, 10.502, 15.467], [-8.804, 5.219, 14.836], [0.226, 5.218, 14.83], [-2.732, 1.815, 14.842], [-5.752, 8.627, 14.795], [-1.194, 10.094, 14.266], [1.864, 3.318, 14.249], [-5.708, 5.53, 14.153], [3.292, 5.544, 14.198], [-2.752, 4.854, 13.829], [-5.799, 11.642, 13.85], [-0.74, 0.513, 13.936], [-3.784, 7.289, 13.909], [-1.21, 7.622, 13.484], [-10.234, 7.608, 13.53], [1.355, 7.178, 13.476], [-7.656, 7.188, 13.505], [-3.52, 9.627, 12.863], [-0.469, 2.848, 12.866], [-4.937, 2.863, 12.851], [-8.0, 9.642, 12.874], [-3.854, 12.104, 12.269], [-0.787, 5.329, 12.264], [-7.218, 4.92, 12.169], [1.803, 4.92, 12.167], [3.289, 7.61, 11.855], [-5.733, 7.61, 11.847], [-4.634, 5.183, 11.815], [4.384, 5.186, 11.836], [-2.714, 6.941, 11.511], [-11.729, 6.944, 11.525], [-1.322, 9.172, 11.414], [1.746, 2.397, 11.431], [-2.664, 3.892, 10.842], [-5.728, 10.663, 10.842], [0.312, 7.279, 10.842], [-8.702, 7.279, 10.842], [-1.046, 1.991, 10.234], [-4.109, 8.762, 10.234], [-2.729, 11.002, 10.189], [0.335, 4.232, 10.189], [-5.611, 3.558, 9.853], [-8.675, 10.329, 9.853], [-6.757, 5.976, 9.799], [2.257, 5.976, 9.799], [-4.151, 6.239, 9.484], [4.862, 6.239, 9.484], [-4.619, 12.629, 9.426], [-1.555, 5.858, 9.426], [2.596, 8.317, 8.8], [-6.418, 8.317, 8.8], [-1.872, 8.34, 8.846], [1.192, 1.57, 8.846], [-3.726, 3.977, 8.15], [-6.789, 10.748, 8.15], [-4.187, 10.36, 8.166], [-1.124, 3.589, 8.166], [-8.678, 6.296, 7.784], [0.336, 6.296, 7.784], [-1.553, 10.703, 7.892], [1.511, 3.932, 7.892], [-5.612, 5.69, 7.456], [3.402, 5.69, 7.456], [-1.098, 1.095, 7.441], [-4.162, 7.866, 7.441], [0.352, 9.311, 6.953], [-8.661, 9.311, 6.953], [-5.584, 12.683, 6.923], [-2.52, 5.912, 6.923], [1.961, 7.46, 6.247], [-7.053, 7.46, 6.247], [-2.552, 2.793, 6.05], [-5.615, 9.564, 6.05], [-2.42, 9.091, 6.084], [0.644, 2.32, 6.084], [-3.617, 11.328, 5.814], [-0.553, 4.557, 5.814], [-7.057, 4.899, 5.5], [1.957, 4.899, 5.5], [-4.392, 4.437, 5.65], [-7.456, 11.208, 5.65], [0.343, 8.316, 18.565], [-2.412, 6.791, 18.687], [-4.438, 4.385, 18.7], [-2.701, 10.101, 18.733], [-5.238, 8.237, 18.06], [-8.467, 6.388, 18.322], [-5.633, 12.238, 19.0], [-7.757, 9.764, 18.444], [-10.854, 8.556, 18.467], [-9.017, 12.69, 19.064], [0.112, 4.935, 18.288], [-2.103, 1.878, 18.041], [2.137, 8.048, 21.413], [-0.722, 6.311, 21.518], [-3.687, 4.644, 21.716], [-0.808, 9.77, 21.441], [-3.82, 8.034, 21.455], [-6.66, 6.325, 21.082], [-3.809, 11.368, 21.593], [-6.81, 9.687, 21.543], [-9.786, 7.877, 21.446], [-6.95, 13.155, 21.699], [-9.969, 11.148, 21.61], [-0.9, 2.924, 20.999], [0.338, 7.862, 24.398], [-2.652, 6.17, 24.398], [-5.642, 4.477, 24.398], [-2.682, 9.555, 24.398], [-5.671, 7.862, 24.398], [-8.661, 6.17, 24.398], [-5.701, 11.248, 24.398], [-8.691, 9.555, 24.398], [-11.68, 7.862, 24.398], [-8.72, 12.941, 24.398], [0.367, 4.477, 24.398], [-2.622, 2.784, 24.398], [2.341, 7.862, 27.156], [-0.649, 6.17, 27.156], [-3.639, 4.477, 27.156], [-0.679, 9.555, 27.156], [-3.668, 7.862, 27.156], [-6.658, 6.17, 27.156], [-3.698, 11.248, 27.156], [-6.688, 9.555, 27.156], [-9.678, 7.862, 27.156], [-6.717, 12.941, 27.156], [-9.707, 11.248, 27.156], [-0.619, 2.784, 27.156]]}, "structure_relaxed_by_DFT": {"cell_angstrom": [[5.95, 6.771, 0.0], [-12.077, 6.771, 0.0], [0.0, 0.0, 32.656]], "elements": ["Ti", "Ti", "Ti", "Ti", "Si", "Si", "Ti", "Ti", "Ti", "Ti", "Si", "Si", "Ti", "Ti", "Si", "Si", "Ti", "Ti", "Ti", "Ti", "Si", "Si", "Ti", "Ti", "Ti", "Ti", "Si", "Si", "Ti", "Ti", "Si", "Si", "Ti", "Ti", "Ti", "Ti", "Si", "Si", "Ti", "Ti", "Ti", "Ti", "Si", "Si", "Ti", "Ti", "Si", "Si", "Ti", "Ti", "Ti", "Ti", "Si", "Si", "Ti", "Ti", "Ti", "Ti", "Si", "Si", "Ti", "Ti", "Si", "Si", "Ti", "Ti", "Ti", "Ti", "Si", "Si", "Ti", "Ti", "Ti", "Ti", "Si", "Si", "Ti", "Ti", "Si", "Si", "Ti", "Ti", "Ti", "Ti", "Si", "Si", "Ti", "Ti", "Ti", "Ti", "Si", "Si", "Ti", "Ti", "Si", "Si", "Tl", "Tl", "Tl", "Tl", "Tl", "Tl", "Tl", "Tl", "Tl", "Tl", "Tl", "Tl", "Tl", "Tl", "Tl", "Tl", "Tl", "Tl", "Tl", "Tl", "Tl", "Tl", "Tl", "Tl", "Tl", "Tl", "Tl", "Tl", "Tl", "Tl", "Tl", "Tl", "Tl", "Tl", "Tl", "Tl", "Tl", "Tl", "Tl", "Tl", "Tl", "Tl", "Tl", "Tl", "Tl", "Tl", "Tl", "Tl"], "positions_angstrom": [[-6.659, 4.147, 16.646], [2.338, 4.146, 16.612], [-2.062, 4.156, 16.481], [-4.964, 10.86, 16.504], [-6.918, 6.647, 16.046], [2.032, 6.655, 16.131], [-4.31, 6.108, 16.309], [4.697, 6.159, 16.395], [-2.883, 8.952, 15.777], [0.134, 2.205, 15.753], [-10.839, 6.546, 15.791], [-1.849, 6.541, 15.686], [0.151, 8.296, 15.633], [-8.852, 8.32, 15.697], [-4.397, 3.664, 15.406], [-7.4, 10.477, 15.455], [-8.822, 5.205, 14.798], [0.19, 5.204, 14.812], [-2.731, 1.813, 14.811], [-5.772, 8.611, 14.782], [-1.224, 10.083, 14.224], [1.826, 3.306, 14.216], [-5.728, 5.511, 14.131], [3.284, 5.516, 14.185], [-2.783, 4.835, 13.779], [-5.821, 11.628, 13.81], [-0.732, 0.498, 13.943], [-3.783, 7.269, 13.927], [-1.218, 7.606, 13.459], [-10.234, 7.593, 13.508], [1.353, 7.166, 13.491], [-7.659, 7.176, 13.505], [-3.548, 9.611, 12.842], [-0.485, 2.835, 12.843], [-4.953, 2.845, 12.824], [-8.01, 9.629, 12.865], [-3.864, 12.094, 12.258], [-0.796, 5.318, 12.258], [-7.227, 4.914, 12.154], [1.797, 4.918, 12.161], [3.3, 7.602, 11.871], [-5.726, 7.611, 11.862], [-4.646, 5.166, 11.802], [4.379, 5.17, 11.829], [-2.732, 6.932, 11.507], [-11.741, 6.937, 11.517], [-1.324, 9.164, 11.406], [1.749, 2.393, 11.434], [-2.664, 3.892, 10.842], [-5.728, 10.663, 10.842], [0.312, 7.279, 10.842], [-8.702, 7.279, 10.842], [-1.046, 1.991, 10.234], [-4.109, 8.762, 10.234], [-2.729, 11.002, 10.189], [0.335, 4.232, 10.189], [-5.611, 3.558, 9.853], [-8.675, 10.329, 9.853], [-6.757, 5.976, 9.799], [2.257, 5.976, 9.799], [-4.151, 6.239, 9.484], [4.862, 6.239, 9.484], [-4.619, 12.629, 9.426], [-1.555, 5.858, 9.426], [2.596, 8.317, 8.8], [-6.418, 8.317, 8.8], [-1.872, 8.34, 8.846], [1.192, 1.57, 8.846], [-3.726, 3.977, 8.15], [-6.789, 10.748, 8.15], [-4.187, 10.36, 8.166], [-1.124, 3.589, 8.166], [-8.678, 6.296, 7.784], [0.336, 6.296, 7.784], [-1.553, 10.703, 7.892], [1.511, 3.932, 7.892], [-5.612, 5.69, 7.456], [3.402, 5.69, 7.456], [-1.098, 1.095, 7.441], [-4.162, 7.866, 7.441], [0.352, 9.311, 6.953], [-8.661, 9.311, 6.953], [-5.584, 12.683, 6.923], [-2.52, 5.912, 6.923], [1.961, 7.46, 6.247], [-7.053, 7.46, 6.247], [-2.552, 2.793, 6.05], [-5.615, 9.564, 6.05], [-2.42, 9.091, 6.084], [0.644, 2.32, 6.084], [-3.617, 11.328, 5.814], [-0.553, 4.557, 5.814], [-7.057, 4.899, 5.5], [1.957, 4.899, 5.5], [-4.392, 4.437, 5.65], [-7.456, 11.208, 5.65], [0.22, 8.296, 18.493], [-2.461, 6.714, 18.605], [-4.476, 4.296, 18.634], [-2.776, 10.192, 18.531], [-5.173, 8.277, 17.934], [-8.308, 6.448, 18.43], [-5.613, 12.395, 18.901], [-7.634, 9.879, 18.286], [-10.684, 8.615, 18.392], [-9.108, 12.703, 18.939], [0.053, 4.811, 18.285], [-2.026, 1.864, 18.02], [2.219, 8.089, 21.178], [-0.61, 6.279, 21.317], [-3.605, 4.642, 21.55], [-0.766, 9.8, 21.23], [-3.763, 7.981, 21.318], [-6.683, 6.329, 21.32], [-3.817, 11.258, 21.444], [-6.776, 9.624, 21.36], [-9.81, 7.784, 21.348], [-6.956, 13.037, 21.578], [-9.875, 11.051, 21.42], [-0.729, 2.819, 21.204], [0.327, 7.888, 24.149], [-2.663, 6.196, 24.149], [-5.652, 4.503, 24.149], [-2.692, 9.581, 24.149], [-5.682, 7.888, 24.149], [-8.672, 6.196, 24.149], [-5.712, 11.274, 24.149], [-8.701, 9.581, 24.149], [-11.691, 7.888, 24.149], [-8.731, 12.967, 24.149], [0.357, 4.503, 24.149], [-2.633, 2.81, 24.149], [2.33, 7.888, 26.907], [-0.66, 6.196, 26.907], [-3.649, 4.503, 26.907], [-0.689, 9.581, 26.907], [-3.679, 7.888, 26.907], [-6.669, 6.196, 26.907], [-3.709, 11.274, 26.907], [-6.698, 9.581, 26.907], [-9.688, 7.888, 26.907], [-6.728, 12.967, 26.907], [-9.718, 11.274, 26.907], [-0.63, 2.81, 26.907]]}, "work_of_adhesion_is_capped": "The calculated work to part is larger than the metal's own work of cohesion, so the work of adhesion is the latter. The work to part is the interface's, and a margin of under about 0.1 J/m² doesn't settle which would break first.", "notes_on_the_results": {"warnings": ["The first layer's atoms have moved sideways against one another by 0.7 Å in rms, so that layer has turned or rearranged under the rest of the film, and the results are for that structure. In PET-MAD this placing takes 1.51 J/m² to part, against a median of 1.51 for all 16."]}, "run_times": ["search of a film's placings with PET-MAD (144 atoms): 97 s on 16 vCPUs (Intel Xeon).", "r²SCAN+rVV10 relaxation of a slab, 5 runs (48 to 144 atoms): 88 to 763 s each on 16 vCPUs (AMD EPYC, Intel Xeon)."]}